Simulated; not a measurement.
{"formula": "Sr3W2O9", "space_group": "C2/c", "property": "core-level binding energy in X-ray photoemission", "of": {"line": "Sr 3d5/2"}, "method": {"name": "HSE06 without the valence electrons' spin–orbit coupling, with a core electron taken out of one atom in a supercell of 84 atoms, and the valence electrons relaxed (ΔSCF)", "program": "dft", "known_error": "In our tests without moments, this calculation in HSE06 put 15 measured lines of elements past Ti too low by 0.4 to 2.8 eV, so only differences between one element's crystals should be set against measurements."}, "notes": ["The hole leaves the supercell charged. The DFT code adds 0.43 eV for its periodic images, with the electrons' permittivity of 4.0 to 4.5 that it gives in r²SCAN.", "Counted from the valence band's top, an energy tells as much of that top as of the atom's charge, and a spectrum that is counted from the Fermi level would lie higher.", "The sites of Sr are numbered as the structure lists them, and a value without a site is the mean over its atoms.", "The energies are the calculation's own, with no measured line to set their scale. In the supercell, the DFT code's search for a lower state of the electrons was off. Satellites, vibrations and surfaces are left out.", "The remaining notes are on the crystal's structure and ground state.", "The measured crystal that matches it was made under high pressure, and may be only metastable at normal pressure.", "In a wide-gap oxide of Ti, V, Nb, Ta, Mo or W, the gap in r²SCAN is typically 0 to 15% below the measured edge of absorption, by our tests."], "structure": {"cell": {"a": 9.666, "b": 5.585, "c": 13.778, "beta": 103.15}, "sites": [["Sr", "4e", 0, 0.2405, 0.25], ["Sr", "8f", 0.1036, 0.2517, 0.5629], ["W", "8f", 0.1988, 0.259, 0.844], ["O", "4e", 0, 0.7472, 0.25], ["O", "8f", 0.1163, 0.2061, 0.0906], ["O", "8f", 0.1202, 0.4829, 0.9124], ["O", "8f", 0.158, 0.0075, 0.4061], ["O", "8f", 0.2441, 0.4295, 0.2614]], "relaxed_in": "r²SCAN", "starting_structure": "a measured one from the Crystallography Open Database"}, "values": {"binding_energy_from_the_valence_band_top_eV": 129.58, "binding_energy_from_the_valence_band_top_by_site_eV": {"Sr1": 129.23, "Sr2": 129.75}, "counted_from": "the valence band's top"}, "ground_state": {"method": "r²SCAN", "program": "dft", "energy_above_hull_meV_per_atom": 17, "magnetic_order": "none"}, "notes_on_the_results": {"notes": ["The same calculation in plain r²SCAN gives a mean of 131.66 eV. Part of that difference is the core's own, and alike in all of the element's crystals."]}, "run_times": {"this_property": ["HSE06 single point (28 atoms, 15 k-points): 24 s on 16 vCPUs (AMD EPYC).", "r²SCAN DFPT permittivity and Born charges with their ground state (28 atoms, 30 k-points, 30-point k-mesh for the density and further k-points of its own for the field's response): 34 s on 16 vCPUs (AMD EPYC).", "pydefect, image-charge correction: 1 s on 4 vCPUs (AMD EPYC).", "HSE06 ΔSCF core-level binding energy from a ground state and a spin-polarised core-hole run, 2 runs (84 atoms, 5 k-points): 13 to 21 min each on 32 vCPUs (AMD EPYC).", "r²SCAN single point (28 atoms, 15 k-points): 5 s on 4 vCPUs (AMD EPYC).", "r²SCAN ΔSCF core-level binding energy from a ground state and a spin-polarised core-hole run, 2 runs (84 atoms, 5 k-points): 79 to 86 s each on 16 vCPUs (AMD EPYC).", "Together these used 19 vCPU-hours."]}}